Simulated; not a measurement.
{"formula": "Eu2MgNpO6", "space_group": "P-1", "property": "band gap", "method": {"name": "HSE06, without phonons or spin–orbit coupling", "program": "our DFT code", "known_error": "In our tests on three rock-salt chalcogenides of divalent europium, HSE06's gap was 1 to 1.5 eV narrower than the measured one, and we have no test on its other compounds."}, "notes": ["The least direct gap is taken within one spin.", "With divalent europium this gap depends on the code: VASP's is usually about 0.3 eV narrower than our DFT code's.", "HSE06 with spin–orbit coupling isn't set up here for magnets.", "Spin–orbit coupling, which is left out, splits a partly filled f shell, and may change this gap markedly.", "Coordinates of k are in the reciprocal axes of the conventional cell.", "The remaining notes are on the crystal's structure and ground state.", "The crystal's structure is within 0.1 Å of space group C2/m.", "r²SCAN can make the volume of a compound of divalent Eu 5% too small.", "A partly filled 5f shell has several states in r²SCAN, and a calculation can end in one that is up to 0.1 eV per atom above the lowest, with another gap and another ranking of the magnetic orders. An order of the 5f electrons can distort a crystal far more here than it really does: in our tests it strained a cubic one by 3.5%.", "The ground state's moments on neptunium are the spins alone, without the orbital moments that spin–orbit coupling brings. The real moments on neptunium, and their order, may be quite different, or they may vanish.", "r²SCAN can give a metal moments that are too large, or that the real one lacks, and can choose the wrong order."], "caution": "The crystal's structure or ground state is in some doubt; see the notes after the results.", "values": {"band_gap_eV": 0.06, "gap_type": "between opposite spins", "valence_top_at": "Γ", "conduction_bottom_at": "zone-boundary point k = (0.5, 0, 0)", "least_direct_gap_eV": 0.2, "least_direct_gap_at": "zone-boundary point k = (0.5, −0.5, 0.5)", "band_gap_with_spin_orbit_eV": null}, "structure": {"cell": {"a": 5.704, "b": 5.794, "c": 9.891, "alpha": 106.32, "beta": 90.21, "gamma": 119.2}, "sites": [["Eu", "2i", 0.1322, 0.279, 0.3758], ["Eu", "2i", 0.3674, 0.7196, 0.1202], ["Mg", "2i", 0.2508, 0.5001, 0.7503], ["Np", "1a", 0, 0, 0], ["Np", "1f", 0.5, 0, 0.5], ["O", "2i", 0.0334, 0.6808, 0.8434], ["O", "2i", 0.1319, 0.8647, 0.3787], ["O", "2i", 0.2209, 0.315, 0.9034], ["O", "2i", 0.2828, 0.6835, 0.5942], ["O", "2i", 0.3682, 0.1389, 0.124], ["O", "2i", 0.4676, 0.3152, 0.6561]], "relaxed_in": "r²SCAN", "starting_structure": "a calculated one from the Open Quantum Materials Database"}, "ground_state": {"method": "r²SCAN", "program": "our DFT code", "energy_above_hull_meV_per_atom": 77, "band_gap_eV": 0.0, "band_gap_with_spin_orbit_eV": 0.0, "magnetic_order": "ferrimagnetic", "kind_of_order_is_decided_in_this_method": false}, "notes_on_the_results": {"notes": ["The valence top is in the majority spin, and the conduction bottom in the other.", "The remaining notes are on the crystal's structure and ground state.", "The crystal's relaxation began in space group I4/m with 10 atoms in the primitive cell, and didn't keep that symmetry.", "The magnetic order is undecided, since the runs disagree on how the lowest states rank.", "Against the structure on which the magnetic orders were first compared, the lowest one's relaxation strains the crystal by up to 2.3% and shifts atoms by up to 0.50 Å.", "r²SCAN puts europium's filled 4f states too high, which often closes a gap, and then makes its magnetic order unreliable. In that functional the crystal's electrons nearly fill whole bands, so the real one may well be a semiconductor. r²SCAN puts the filled 5f levels of neptunium too high and the empty ones too low, which can close a gap, and then makes its magnetic order unreliable. Such salts are usually insulators, so the real crystal may well have a gap."]}, "run_times": {"this_property": ["Our DFT code, HSE06 single point with band energies, with its SCF unconverged, 3 runs (20 atoms, 60 k-points, spin-polarised): from 4.0 min (bands at 7 k-points) to 4.4 h (bands at 10 k-points) on 16 vCPUs, summing to 4.5 h.", "Our DFT code, HSE06 single point with band energies, unfinished (20 atoms, 60 k-points, bands at 10 k-points, spin-polarised): 5.0 h on 16 vCPUs (AMD EPYC).", "Our DFT code, PBEsol+U single point, 2 runs (20 atoms, 12 k-points, spin-polarised): 69 s to 3.0 min each on 4 vCPUs.", "Our DFT code, PBEsol+U search for the lowest filling of the orbitals (20 atoms, 12 k-points, spin-polarised, light settings): 5.5 min on 4 vCPUs (AMD EPYC).", "Our DFT code, HSE06 single point with band energies, 2 runs (20 atoms, 60 k-points, spin-polarised): 71 min (bands at 7 k-points) and 1.7 h (bands at 10 k-points) on 16 vCPUs (Intel Xeon).", "Together these used 199 vCPU-hours."]}}